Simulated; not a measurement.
{"formula": "Ni8PtAs2", "space_group": "Cm", "property": "electric field gradients and quadrupole couplings", "method": {"name": "r²SCAN", "program": "our DFT code", "known_error": "In our tests on 74 crystals, 83 quadrupole couplings of various elements lay typically 10% from the measured ones, and within 25% four times in five, though small ones can be far off."}, "notes": ["The gradients are for atoms at rest. Vzz is the tensor's principal value of largest size. A coupling is the size of eQVzz/h, for the isotope's tabulated quadrupole moment Q (Stone, IAEA, INDC(NDS)-0833, 2021). A site's number counts its element's sites in the structure's order.", "Spin–orbit coupling is left out, which can move the gradients at and beside Pt. In our tests it moved some heavy elements' by next to nothing, and Bi's in Bi₂Se₃ by over half."], "caution": "Some of these results are doubtful; see the notes after them.", "values": {"sites": {"Ni1": {"Vzz_1e21_V_per_m2": -2.31, "asymmetry": 0.78, "isotope": "61Ni", "quadrupole_coupling_size_MHz": 9.07, "highest_NQR_line_MHz": 4.98}, "Ni2": {"Vzz_1e21_V_per_m2": 2.16, "asymmetry": 0.6, "isotope": "61Ni", "quadrupole_coupling_size_MHz": 8.45, "highest_NQR_line_MHz": 4.47}, "Ni3": {"Vzz_1e21_V_per_m2": 2.68, "asymmetry": 0.21, "isotope": "61Ni", "quadrupole_coupling_size_MHz": 10.5, "highest_NQR_line_MHz": 5.29}, "Ni4": {"Vzz_1e21_V_per_m2": -2.59, "asymmetry": 0.43, "isotope": "61Ni", "quadrupole_coupling_size_MHz": 10.1, "highest_NQR_line_MHz": 5.22}, "Ni5": {"Vzz_1e21_V_per_m2": -2.53, "asymmetry": 0.76, "isotope": "61Ni", "quadrupole_coupling_size_MHz": 9.92, "highest_NQR_line_MHz": 5.41}, "Pt": {"Vzz_1e21_V_per_m2": null}, "As": {"Vzz_1e21_V_per_m2": 6.37, "asymmetry": 0.37, "Vzz_axis": "at 58° to its shortest bond (to Ni)", "isotope": "75As", "quadrupole_coupling_size_MHz": 47.9, "highest_NQR_line_MHz": 24.5}}}, "structure": {"cell": {"a": 6.288, "b": 11.827, "c": 4.251, "beta": 123.67}, "sites": [["Ni", "2a", 0, 0, 0], ["Ni", "2a", 0.2413, 0, 0.7151], ["Ni", "4b", 0.1171, 0.3832, 0.9761], ["Ni", "4b", 0.2896, 0.1793, 0.1059], ["Ni", "4b", 0.3091, 0.3109, 0.6387], ["Pt", "2a", 0.538, 0, 0.4232], ["As", "4b", 0.0461, 0.1586, 0.3697]], "relaxed_in": "r²SCAN", "starting_structure": "a calculated one from the Alexandria database"}, "ground_state": {"method": "r²SCAN", "program": "our DFT code", "energy_above_hull_meV_per_atom": 101, "magnetic_order": "none"}, "notes_on_the_results": {"notes": ["In 10²¹ V/m², Vzz comes out as +6.33 (asymmetry 0.59) at Pt. That isn't given as a value, since it's what is left of large parts that cancel, on which our codes have disagreed.", "By Löwdin's projections, As's p orbital along the axis of Vzz holds 1.26 electrons, and the two across it 1.27 each on average. These counts move charge from anions to cations, so they compare only between sites with like neighbours, and to about 0.03 electron. In our tests an imbalance of under 0.2 electron followed the gradient poorly.", "The gradient at Ni1, Ni2, Ni3, Ni4 and Ni5 is less sure than the known error says. In our repeats of gradients over 0.3 × 10²¹ V/m² that passed our other checks, our DFT code's and VASP's sizes differed by over a quarter at 17 of 48 sites of Ni and 12 of 44 of Ir, against 4% of all others.", "At Ni1, Ni2, Ni3, Ni4 and Ni5, a coarser mesh of k-points may change the gradient by up to a quarter, or by 0.04 × 10²¹ V/m² where it is small."]}, "run_times": {"this_property": ["Our DFT code, r²SCAN single point with electric field gradients, 2 runs (11 atoms): 40 s (735 k-points) and 2.7 min (1,440 k-points) on 16 vCPUs.", "Our DFT code, r²SCAN single point (11 atoms, 735 k-points): 49 s on 16 vCPUs (AMD EPYC).", "Together these used 67 vCPU-minutes."]}}